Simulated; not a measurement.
{"formula": "NbW4Mo3", "space_group": "Pmmm", "property": "optical response and colour of a metal", "method": {"name": "r²SCAN", "program": "dft", "known_error": "In our tests on 21 metals, its reflectance near 633 nm missed the measured one by 4 percentage points in the median, but by 19 to 28 in copper, TiN and AuAl₂, and in an earlier test by 38 in VN."}, "notes": ["The spectrum is that of independent particles, without local fields or spin–orbit coupling. The free electrons' damping isn't calculated, but taken as 0.1 eV. The transitions between bands are smeared by 0.1 eV, and their lifetimes, which would smooth peaks and dips, are left out.", "A reflectance is a flat surface's at normal incidence, and the colour is that of its mirror reflection in daylight. They and ε are means over polarisations. The film is free-standing and has that mean ε, and the sunlight is AM1.5G. The sphere is far smaller than the wavelength, and a value for a range is a mean over photon energy.", "The lowest plasmon is taken as the first energy at which ε₁ rises through zero with an ε₂ under 2, or under 5 if that zero is sharp. The strongest peak of energy loss can lie far higher. Over 8 eV ε₁ often grazes zero, so the plasmon can be many eV wide, and another zero could have counted. Its energy hasn't been tested against measurement."], "values": {"unscreened_plasma_energy_of_free_electrons_eV": 7.21, "polarisation_of_plasmon_and_onset": "none, as they are those of the mean ε", "lowest_plasmon_eV": 12.41, "interband_onset_eV": null, "reflectance_percent": {"450 nm": 56, "550 nm": 56, "633 nm": 59, "650 nm": 60}, "permittivity_at_633_nm": {"ε1": -1.2, "ε2": 27}, "interband_ε2": {"0.5 eV": 34, "0.75 eV": 26, "1 eV": 27, "1.25 eV": 30, "1.5 eV": 31, "2 eV": 26, "3 eV": 23, "5 eV": 25}, "plasmonic_quality_−ε1/ε2_at_633_nm": 0.04, "colour_CIELAB": {"L*": 80, "a*": 2, "b*": 1, "C*": 2}, "sunlight_absorbed_by_an_opaque_piece_percent": 36, "daylight_through_a_10_nm_film_percent": 17, "width_of_hyperbolic_range_eV": 0.0, "absorption_of_a_small_sphere_in_water_um2_per_um3": {"400 to 700 nm": 10, "700 to 1350 nm": 4.3}, "mean_interband_ε2_from_800_to_2500_nm": 29}, "structure": {"cell": {"a": 3.176, "b": 4.489, "c": 8.993}, "sites": [["Nb", "1a", 0, 0, 0], ["W", "1f", 0.5, 0.5, 0], ["W", "1h", 0.5, 0.5, 0.5], ["W", "2s", 0.5, 0, 0.2548], ["Mo", "1c", 0, 0, 0.5], ["Mo", "2r", 0, 0.5, 0.2522]], "relaxed_in": "r²SCAN", "starting_structure": "a calculated one from the Alexandria database"}, "ground_state": {"method": "r²SCAN", "program": "dft", "energy_above_hull_meV_per_atom": 28, "magnetic_order": "none"}, "notes_on_the_results": {"notes": ["The mean ε₁ first rises through zero at 2.08 eV, but with an ε₂ of 26 that is too damped to count as a plasmon. The lowest zero that is sharp, or has little loss, is the plasmon at 12.41 eV.", "Up to 8 eV, the mean ε₂ of the transitions between bands has a local peak of 25 at 5.0 eV. It is already over 1 at 0.3 eV, the lowest energy that is looked at, so no onset is given. A clear window, in which it stays under 1 just above the plasmon, is looked for only where the plasmon lies under 5 eV.", "The absorption of a small sphere of it in water has no strong, clear peak between 0.5 and 5 eV, but rises to 21 μm² per μm³ by 5 eV. The sphere's plasmon needs ε₁ near −3.5 and a small ε₂.", "From 2.03 eV to 2.14 eV, ε₁ is negative for one polarisation and positive for another, and that is the widest of several such stretches. But to count as hyperbolic it has to be larger in size than ε₂ in both, and no such range is 0.05 eV wide. Within that stretch it comes nearest at 2.07 eV, where ε is 0.59 + 26i along a, −0.64 + 26i along b and −0.21 + 26i along c."]}, "run_times": {"this_property": ["r²SCAN single point with independent-particle optics (8 atoms, 448 k-points, 224-point k-mesh for the optics, 139 bands, k·p interpolation between the k-points): 3.8 min on 4 vCPUs (AMD EPYC)."]}}